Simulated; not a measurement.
{"fragment": "CH3CCHCCH2", "formula": "C5H6", "face": "RhAl(110)", "about": "Part of a network of reactions for the thermal atomic layer deposition of RhAl on itself. The slab was cut from the crystal at rev-vdW-DF2's lattice (a = 2.990 Å), and is 6.4 Å thick, with its lowest 50% of atoms held and Al and Rh outermost. In rev-vdW-DF2 it had the lowest surface energy of 8 endings of 5 low-index faces that aren't polar, each in its smallest cell, at chemical potentials midway between those of the film's equilibria with its two neighbouring solids. In rev-vdW-DF2's tests of this slab with Cl, CO and an adatom, a finer k-mesh than the energies' moved an energy of adsorption by up to 0.04 eV (2.3%), a wider cell (where the site was the same) by 0.009 eV (0.5%), and more held layers by 0.06 eV (3.7%), where the percentages are of those energies' mean size.", "method": "Plane-wave PAW DFT. rev-vdW-DF2 made the structures and vibrations, from starts that learned potentials proposed, and r²SCAN+rVV10, optB88-vdW and RPBE are single points on those structures. optB88-vdW is close kin to rev-vdW-DF2, so their agreement shows little, and RPBE has no dispersion, so it binds large fragments too weakly. A star marks what is adsorbed. Each fragment is alone in its cell on a clean face, where a film that grows is crowded and rough. Energies are electronic, with no zero-point energy unless they say so. The slab is Al32Rh32, with its lowest 32 atoms held, in a cell of 1.01 nm² by 22.5 Å, with a dipole correction. Its k-mesh is 2×2 shifted for structures and 3×3 for energies, which are extrapolated from a Gaussian smearing of 0.2 eV. Each energy had a search for lower electronic states. rev-vdW-DF2's also tested for a magnet, and the other methods have spin only where it found one. Free molecules and solids were relaxed in rev-vdW-DF2 too, in cells and meshes of their own, and each method has one cutoff for them and the slab. Atoms count as bonded within 1.22 times the sum of their covalent radii plus 0.1 Å, and hollows of different stacking aren't told apart. Wavenumbers are with the slab held still, so by the reduced mass the stretch of a bond to one of its atoms is too low, by up to about half where that atom is much the lighter.", "search": "The learned potential PET-MAD relaxed 112 starts, which were made by docking it at random sites. It then tried 96 changes to the lowest. Another learned potential relaxed 144 more starts. DFT relaxed 5 of the proposed structures.", "known_errors": ["Against 9 binding energies of H, O and small molecules on Ru, Rh and Ir, derived from measurements, the mean absolute error was 0.33 eV (29% of the mean size) in rev-vdW-DF2, 0.49 (43%) in r²SCAN+rVV10, 0.33 (29%) in optB88-vdW and 0.29 (25%) in RPBE. In rev-vdW-DF2, all of them were too strong. RPBE's error is mostly that of NH₃ and two alkanes, which it binds too weakly or not at all. In rev-vdW-DF2, 7 differences between them of over 0.2 eV (0.61 on average) were 25% off, and 100% had the right sign. So rev-vdW-DF2 missed our pass mark (0.2 eV and 25%, with differences under 50% off and 85% right in sign). Trends between faces are barely tested. No measured case had a halogen, a precursor or a large ligand, or was on Mo or a compound.", "A random 75 early fragments were searched again, about three times as hard and from another seed. In rev-vdW-DF2 that found a state over 0.1 eV lower (3% of a mean formation energy) in 6 of them, by at most 0.8 eV. The larger ones among them had had about 50 to 65 starts on PET-MAD, where later ones have 112."], "first_starts_that_became_something_else_on_PET-MAD": {"cyclo[C(CH2)C(CH3)CH]*": 4, "CH3CCCCH2* + H*": 2, "cyclo[C(CH3)CH2CCH]*": 1}, "formation_energy_eV": {"reaction": "5 CH4(g) → CH3CCHCCH2* + 7 H2(g)", "rev-vdW-DF2": 4.95, "r²SCAN+rVV10": 5.44, "optB88-vdW": 4.95, "RPBE": 6.84, "range": "1.89 eV, 34% of their mean size (0.49 eV without RPBE)", "signs": "agree"}, "in_rev-vdW-DF2": {"bonded": "C to 1 Rh (×2); C to 1 Al and 1 Rh (×2); H to 1 Rh", "bonds_to_the_slab_Å": {"C1–Rh(s)": [2.22], "C4–Al(s)": [1.98], "C4–Rh(s)": [2.45], "C5–Rh(s)": [2.23], "C7–Al(s)": [2.02], "C7–Rh(s)": [2.29], "H9–Rh(s)": [2.01]}, "own_bonds_Å": {"C1–C4": 1.43, "C4–C5": 1.45, "C5–C7": 1.42, "C7–C8": 1.51}, "bader_charge_e": -1.5, "bader_charges_e": {"C1": -0.13, "C4": -0.66, "C5": -0.09, "C7": -0.67, "C8": -0.01}, "work_function_eV": {"clean": 5.05, "with_it": 4.5}, "d_band_centre_of_the_bonded_atoms_when_clean_eV": -1.61, "largest_move_of_a_slab_atom_Å": 0.28, "wavenumbers_cm-1": "113 149 194 212 248 297 339 380 417 461 512 554 713 868 901 922 966 989 1053 1165 1225 1247 1321 1376 1387 1428 1439 2538 2910 2921 2966 2966 3033", "poses_and_their_eV_above_it_on_the_structures_mesh": [["C to 1 Rh (×2); C to 1 Al and 1 Rh (×2); H to 1 Rh", 0.0], ["C to 1 Rh; C to 1 Al and 1 Rh (×2); C to 1 Al", 0.19], ["C to 1 Al (×2); C to 1 Al and 1 Rh (×2)", 0.47], ["C to 1 Rh; C to 1 Al and 1 Rh (×2); C to 1 Al", 0.52]], "structure_Å": "C1 0.00 0.00 2.05; H2 0.70 -0.49 2.74; H3 -1.05 -0.22 2.28; C4 0.32 1.30 1.55; C5 1.50 2.00 2.00; H6 2.08 1.52 2.81; C7 1.86 3.31 1.62; C8 2.96 3.95 2.44; H9 3.76 4.51 1.85; H10 2.55 4.75 3.08; H11 3.50 3.23 3.08; Rh(s) 0.37 -0.55 -0.07; Al(s) -0.74 2.06 0.06; Rh(s) 2.25 1.85 -0.10; Al(s) 1.02 4.39 0.14; Rh(s) 3.81 4.35 -0.15"}, "run_times": ["a search for a fragment's poses with the learned potential PET-MAD (75 atoms): 548 s on 16 vCPUs (AMD EPYC).", "relaxations with a learned potential, and not DFT (75 atoms): 25 s on one shared H100.", "rev-vdW-DF2 relaxation of a slab, 6 runs (64 to 75 atoms): 21 to 348 s each on 16 vCPUs (AMD EPYC, Intel Xeon).", "rev-vdW-DF2 single point on a slab, with a search for lower electronic states, 3 runs (64 to 75 atoms): 12 to 408 s each on 16 vCPUs (AMD EPYC, Intel Xeon).", "r²SCAN+rVV10 single point on a slab, with a search for lower electronic states, 2 runs (64 to 75 atoms): 55 to 95 s each on 16 vCPUs (AMD EPYC).", "optB88-vdW single point on a slab, with a search for lower electronic states, 2 runs (64 to 75 atoms): 19 to 47 s each on 16 vCPUs (AMD EPYC, Intel Xeon).", "RPBE single point on a slab, with a search for lower electronic states, 2 runs (64 to 75 atoms): 16 to 25 s each on 16 vCPUs (AMD EPYC).", "rev-vdW-DF2 force constants of an adsorbate by finite differences in the DFT code, 2 runs (75 atoms): 428 to 893 s each on 16 vCPUs (Intel Xeon)."]}